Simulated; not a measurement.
{"formula": "K2ScTe3O12", "space_group": "R-3m", "property": "band gap", "method": {"name": "HSE06, without phonons or spin–orbit coupling", "program": "dft", "known_error": "In our tests HSE06 and r²SCAN disagreed on which magnets are half-metals, as on Co₂MnSi and Co₂FeSi, and we have no test of one spin's gap against measurement."}, "notes": ["HSE06 exaggerates a metal's splitting of the spins, and can make a half-metal of one that really has no such gap, or no moments.", "The calculation keeps the crystal's symmetry, so it could miss a gap that needs orbitals or charges to order, or atoms to pair.", "The remaining notes are on the crystal's structure and ground state.", "Without a U, r²SCAN can turn an insulating oxide or halide with moments into a metal.", "r²SCAN can give a metal moments that are too large, or that the real one lacks, and can choose the wrong order."], "values": {"band_gap_eV": 0.0, "gap_of_one_spin_eV": 3.85, "sizes_of_the_largest_moments_within_atomic_spheres_μB": {"O": 0.12}}, "structure": {"cell": {"a": 7.249, "c": 17.83}, "sites": [["K", "6c", 0, 0, 0.3691], ["Sc", "3a", 0, 0, 0], ["Te", "9d", 0.5, 0, 0.5], ["O", "18h", 0.1318, 0.8682, 0.187], ["O", "18h", 0.1379, 0.8621, 0.9357]], "relaxed_in": "r²SCAN", "starting_structure": "a calculated one from the Alexandria database"}, "ground_state": {"method": "r²SCAN", "program": "dft", "energy_above_hull_meV_per_atom": 38, "band_gap_eV": 0.0, "band_gap_with_spin_orbit_eV": 0.0, "magnetic_order": "ferromagnetic"}, "notes_on_the_results": {"notes": ["It is a half-metal in HSE06: the majority spin has a gap of 3.85 eV, with the Fermi level about 0.6 eV above the gap's lower edge.", "In r²SCAN it is a half-metal too.", "The remaining notes are on the crystal's structure and ground state.", "The ground state's Fermi level lies about 0.2 eV below a gap of about 2.4 eV, with 1 hole between them for every 18 atoms."]}, "run_times": {"this_property": ["HSE06 single point with band energies (18 atoms, 4×4×4 k-mesh, bands at 5 k-points, spin-polarised): 68 s on 16 vCPUs (AMD EPYC)."]}}